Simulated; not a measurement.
{"material": "amorphous Hf₀.₆Al₀.₄O₁.₈ on InP", "family": "amorphous insulators on silicon, germanium and other cubic channels", "design": {"channel": "InP", "host": "Hf", "guest": "Al", "share": 0.4, "nitrogen": 0}, "what": "one periodic stack of amorphous Hf₀.₆Al₀.₄O₁.₈ and InP(001), with two interfaces", "formula": "Al22Hf33In48O111P40", "method": "A stack is periodic, with two abrupt interfaces on InP(001), and has no native oxide, interlayer, hydrogen or fixed charge. Both of the channel's faces end in In. The insulator has just enough extra anions to take the electrons of the faces' cut bonds. The insulator was melted and quenched between the faces by the learned potential PET-MAD, with every mass set to 25 u, under restraints that keep the channel whole, its back bonds free of anions, the anions apart and the film unpolarised. Then r²SCAN relaxed it for up to about eight steps at one k-point, with the channel's inner planes held, and lined up the two sides by the potentials at their atoms. The insulator's edges are medians over 6 cells of the glass alone, which PET-MAD quenched and r²SCAN relaxed. They are from PBE0 with 1/ε∞ of exact exchange, in one snapshot of PET-MAD's zero-point and 300 K vibrations. The channel's edges are HSE06's at r²SCAN's lattice, with the valence edge raised as spin–orbit coupling raises r²SCAN's. The code is our DFT code, but for the channel's lattice and spin–orbit shift and the glass's ε∞, which are VASP's.", "check_against_measurements": {"summary": "This method failed its check, against internal photoemission from one group on 12 channels and photoemission from seven groups on silicon. Between channels, a change in the insulator's conduction edge over the channel's valence edge was 0.68 eV off (root mean square), where 0.5 was allowed and predicting no change gives 0.70. A change of insulator was 0.69 eV off for electrons, against 0.64, and 0.87 for holes, against 0.92. Without silica, both were about twice as far off as predicting no change. Against internal photoemission, the conduction edges of insulators other than silica lay 0.5 eV too low on silicon, on average, and 0.5 eV too high on germanium. Barriers for holes were 0.7 eV too high on average, and Al₂O₃'s and HfO₂'s on silicon 0.9 to 2.3 eV too high. Nine of the alloy channels weren't compared, SiGe among them. The channel's gap, which the barrier for electrons subtracts, is unchecked, as are the density, the permittivity and the bonds.", "properties": {}}, "caveats": ["The potential feels no long-range field, and it sets where the ions near the interface end up, and so the interface's dipole. Melting eight pairs again in r²SCAN moved their mean barriers by up to 0.7 eV, and the standard errors leave that out.", "A stack has a gap if r²SCAN gives it over 0.3 eV at its one k-point. The others are averaged in, and the mean is unsound if they are the majority.", "By our own rule, a cell is partly crystallised if its cations' strongest Bragg peak is over half a perfect crystal's. Glassy ones have 0.15 to 0.4 of it, and some lie between.", "The hybrid's gaps of these glasses can miss those of real films by about 2 eV either way. Silica's is 9.9 eV against a measured 8.9 (Afanas'ev and Stesmans, 2000)."], "this_stack": {"electron_barrier_ev": 2.387, "hole_barrier_ev": 2.871, "r2scan_gap_at_one_k_point_ev": 1.548}, "mean_of_all_stacks": {"electron_barrier_ev": 2.745, "hole_barrier_ev": 2.508, "percent_with_a_gap": 100.0}, "partly_crystallised": false, "strongest_bragg_peak_of_the_cations": 0.153, "mean_atom_of_the_channel_faces": {"bonds_to_insulator_anions": 2.375, "bonds_to_insulator_cations": 0.125, "bonds_along_the_face": 0.0, "share_with_under_four_bonds": 0.0}, "largest_force_left_ev_angstrom": 0.096, "quench_ps": 13.8, "structure_from_learned_potential": {"lattice_angstrom": [[11.81, 0.0, 0.0], [0.0, 11.81, 0.0], [0.0, 0.0, 31.997]], "sites_fractional": [["In", 0.9983, 0.9882, 0.4442], ["In", 0.2243, 0.2208, 0.4493], ["In", 0.9652, 0.4962, 0.4687], ["In", 0.2304, 0.7028, 0.4674], ["In", 0.4949, 0.0169, 0.4699], ["In", 0.743, 0.2331, 0.4633], ["In", 0.5626, 0.5385, 0.4619], ["In", 0.7557, 0.8173, 0.4764], ["P", 0.1135, 0.3839, 0.4183], ["P", 0.3824, 0.1259, 0.4121], ["P", 0.1411, 0.8546, 0.4136], ["P", 0.3859, 0.617, 0.4213], ["P", 0.6338, 0.3745, 0.4156], ["P", 0.8663, 0.1241, 0.4107], ["P", 0.6197, 0.8893, 0.4198], ["P", 0.865, 0.6381, 0.4206], ["In", 0.9992, 0.2538, 0.369], ["In", 0.2533, 0.9968, 0.3691], ["In", 0.9974, 0.7421, 0.3704], ["In", 0.2508, 0.4974, 0.3709], ["In", 0.5037, 0.2573, 0.3688], ["In", 0.7429, 0.9957, 0.3677], ["In", 0.5009, 0.7531, 0.372], ["In", 0.7585, 0.5053, 0.3705], ["P", 0.125, 0.125, 0.323], ["P", 0.375, 0.375, 0.323], ["P", 0.125, 0.625, 0.323], ["P", 0.375, 0.875, 0.323], ["P", 0.625, 0.125, 0.323], ["P", 0.875, 0.375, 0.323], ["P", 0.625, 0.625, 0.323], ["P", 0.875, 0.875, 0.323], ["In", 0.0, 0.0, 0.2768], ["In", 0.25, 0.25, 0.2768], ["In", 0.0, 0.5, 0.2768], ["In", 0.25, 0.75, 0.2768], ["In", 0.5, 0.0, 0.2768], ["In", 0.75, 0.25, 0.2768], ["In", 0.5, 0.5, 0.2768], ["In", 0.75, 0.75, 0.2768], ["P", 0.125, 0.375, 0.2307], ["P", 0.375, 0.125, 0.2307], ["P", 0.125, 0.875, 0.2307], ["P", 0.375, 0.625, 0.2307], ["P", 0.625, 0.375, 0.2307], ["P", 0.875, 0.125, 0.2307], ["P", 0.625, 0.875, 0.2307], ["P", 0.875, 0.625, 0.2307], ["In", 0.0, 0.25, 0.1845], ["In", 0.25, 0.0, 0.1845], ["In", 0.0, 0.75, 0.1845], ["In", 0.25, 0.5, 0.1845], ["In", 0.5, 0.25, 0.1845], ["In", 0.75, 0.0, 0.1845], ["In", 0.5, 0.75, 0.1845], ["In", 0.75, 0.5, 0.1845], ["P", 0.125, 0.125, 0.1384], ["P", 0.375, 0.375, 0.1384], ["P", 0.125, 0.625, 0.1384], ["P", 0.375, 0.875, 0.1384], ["P", 0.625, 0.125, 0.1384], ["P", 0.875, 0.375, 0.1384], ["P", 0.625, 0.625, 0.1384], ["P", 0.875, 0.875, 0.1384], ["In", 0.0072, 0.9976, 0.0906], ["In", 0.2552, 0.2408, 0.0919], ["In", 0.0031, 0.4998, 0.0905], ["In", 0.2504, 0.7511, 0.0896], ["In", 0.5008, 0.9973, 0.0903], ["In", 0.7534, 0.2487, 0.0917], ["In", 0.5076, 0.4957, 0.0941], ["In", 0.7503, 0.749, 0.0907], ["P", 0.12, 0.3569, 0.048], ["P", 0.3819, 0.1254, 0.0425], ["P", 0.1404, 0.887, 0.0406], ["P", 0.3884, 0.6213, 0.0485], ["P", 0.634, 0.381, 0.0455], ["P", 0.8789, 0.1232, 0.0453], ["P", 0.6166, 0.8625, 0.0426], ["P", 0.8887, 0.6381, 0.0439], ["In", 0.0006, 0.2427, 0.9956], ["In", 0.2706, 0.007, 0.9879], ["In", 0.9996, 0.7787, 0.9961], ["In", 0.2643, 0.4792, 0.013], ["In", 0.5068, 0.2582, 0.0001], ["In", 0.7458, 0.9971, 0.0046], ["In", 0.5099, 0.7194, 0.9933], ["In", 0.7682, 0.5036, 0.0016], ["O", 0.3096, 0.7329, 0.5251], ["Al", 0.2603, 0.7912, 0.7383], ["Hf", 0.5611, 0.7377, 0.7205], ["O", 0.4742, 0.9855, 0.7668], ["O", 0.5531, 0.1382, 0.8802], ["O", 0.417, 0.7031, 0.9375], ["Al", 0.4918, 0.5781, 0.6243], ["O", 0.7397, 0.2476, 0.8906], ["O", 0.0584, 0.2263, 0.5573], ["O", 0.4828, 0.5229, 0.8261], ["O", 0.733, 0.0287, 0.9086], ["O", 0.0989, 0.1047, 0.475], ["O", 0.1248, 0.3255, 0.7591], ["Al", 0.0323, 0.8077, 0.5181], ["Hf", 0.0363, 0.7597, 0.7922], ["Hf", 0.3937, 0.8664, 0.8093], ["Al", 0.3123, 0.0413, 0.6251], ["Hf", 0.4576, 0.2656, 0.7233], ["O", 0.0777, 0.6706, 0.5007], ["Hf", 0.1028, 0.9874, 0.6917], ["Al", 0.6566, 0.2046, 0.8445], ["O", 0.6796, 0.2594, 0.6616], ["O", 0.4191, 0.3944, 0.8851], ["Hf", 0.1353, 0.9585, 0.8452], ["O", 0.3633, 0.5047, 0.6161], ["O", 0.3063, 0.0807, 0.5687], ["Al", 0.603, 0.8606, 0.56], ["Hf", 0.0433, 0.168, 0.6246], ["O", 0.277, 0.4972, 0.5242], ["Hf", 0.5658, 0.0328, 0.6461], ["O", 0.4832, 0.289, 0.5561], ["O", 0.5009, 0.6481, 0.6724], ["O", 0.3225, 0.9987, 0.4936], ["O", 0.0093, 0.0069, 0.891], ["Al", 0.3807, 0.0228, 0.723], ["O", 0.2301, 0.0168, 0.893], ["O", 0.0608, 0.5609, 0.9007], ["O", 0.9957, 0.7835, 0.5705], ["O", 0.7895, 0.4909, 0.7882], ["O", 0.0811, 0.7963, 0.8562], ["O", 0.5703, 0.8323, 0.8217], ["O", 0.967, 0.9031, 0.7228], ["O", 0.0003, 0.9264, 0.8033], ["Hf", 0.8033, 0.5818, 0.7325], ["O", 0.1769, 0.3393, 0.904], ["Al", 0.323, 0.3372, 0.9239], ["O", 0.0966, 0.3107, 0.6595], ["Al", 0.7318, 0.3126, 0.7089], ["O", 0.6711, 0.8648, 0.7523], ["O", 0.8436, 0.3661, 0.4879], ["O", 0.5565, 0.5717, 0.9012], ["O", 0.6586, 0.0813, 0.8149], ["O", 0.3279, 0.1634, 0.7402], ["Hf", 0.8002, 0.8785, 0.7111], ["O", 0.7424, 0.7165, 0.6973], ["Al", 0.4322, 0.8367, 0.9116], ["Hf", 0.8717, 0.9232, 0.9064], ["Hf", 0.193, 0.1891, 0.7833], ["O", 0.6343, 0.6378, 0.7678], ["Al", 0.649, 0.1596, 0.9269], ["O", 0.0772, 0.0225, 0.5874], ["O", 0.9797, 0.6279, 0.6409], ["O", 0.3756, 0.7574, 0.8621], ["O", 0.514, 0.1047, 0.7046], ["Hf", 0.699, 0.6705, 0.9121], ["O", 0.5973, 0.5052, 0.5975], ["O", 0.5017, 0.8824, 0.5196], ["O", 0.8795, 0.3223, 0.7129], ["O", 0.2476, 0.239, 0.5133], ["Hf", 0.7207, 0.7635, 0.8072], ["O", 0.717, 0.9282, 0.5334], ["Al", 0.7123, 0.0768, 0.5392], ["O", 0.8599, 0.561, 0.5606], ["Al", 0.1494, 0.6229, 0.9423], ["O", 0.2836, 0.7433, 0.6827], ["Hf", 0.5968, 0.4082, 0.8949], ["Hf", 0.3419, 0.8952, 0.5406], ["O", 0.378, 0.3481, 0.6809], ["O", 0.7254, 0.3264, 0.5705], ["O", 0.3897, 0.9242, 0.9531], ["O", 0.7443, 0.482, 0.9155], ["O", 0.8609, 0.7343, 0.7681], ["Al", 0.1155, 0.8662, 0.597], ["O", 0.6015, 0.8177, 0.9073], ["O", 0.7398, 0.6307, 0.8482], ["O", 0.6364, 0.1182, 0.9787], ["O", 0.3343, 0.2466, 0.825], ["O", 0.1643, 0.512, 0.6839], ["Hf", 0.6989, 0.5961, 0.552], ["O", 0.29, 0.0148, 0.8165], ["O", 0.0896, 0.8526, 0.6532], ["O", 0.8126, 0.0305, 0.755], ["Al", 0.8591, 0.5364, 0.8335], ["O", 0.8899, 0.2394, 0.6079], ["O", 0.969, 0.6382, 0.8311], ["O", 0.9766, 0.2284, 0.9275], ["O", 0.3635, 0.3707, 0.9747], ["O", 0.5181, 0.9177, 0.6014], ["Hf", 0.156, 0.0875, 0.5337], ["Hf", 0.3674, 0.1077, 0.8658], ["Hf", 0.0104, 0.6122, 0.5829], ["O", 0.2634, 0.549, 0.9167], ["O", 0.6722, 0.6435, 0.973], ["O", 0.1938, 0.0919, 0.6528], ["O", 0.2633, 0.4894, 0.8381], ["O", 0.437, 0.1394, 0.6242], ["O", 0.6776, 0.4542, 0.7221], ["Hf", 0.1169, 0.6762, 0.6733], ["O", 0.9157, 0.4212, 0.8598], ["Hf", 0.6066, 0.4677, 0.7854], ["O", 0.8807, 0.3856, 0.9741], ["Al", 0.3806, 0.3968, 0.8251], ["Al", 0.9559, 0.0135, 0.7624], ["O", 0.6257, 0.3471, 0.8339], ["O", 0.8733, 0.9065, 0.9685], ["Hf", 0.6388, 0.0552, 0.75], ["O", 0.2622, 0.2953, 0.5953], ["Hf", 0.8948, 0.3028, 0.545], ["O", 0.5777, 0.2971, 0.9401], ["Al", 0.5877, 0.3833, 0.5622], ["O", 0.0785, 0.0908, 0.7499], ["O", 0.2215, 0.8145, 0.7955], ["O", 0.151, 0.8993, 0.5314], ["Hf", 0.249, 0.4023, 0.6464], ["Hf", 0.624, 0.9567, 0.8643], ["O", 0.17, 0.7025, 0.6027], ["O", 0.624, 0.1229, 0.4959], ["Al", 0.7415, 0.23, 0.6142], ["O", 0.7076, 0.0029, 0.6853], ["O", 0.9592, 0.5428, 0.7213], ["O", 0.6777, 0.1004, 0.5948], ["O", 0.1481, 0.4923, 0.5927], ["O", 0.1186, 0.7237, 0.7356], ["O", 0.832, 0.1574, 0.523], ["O", 0.5993, 0.4762, 0.5198], ["Hf", 0.0316, 0.3883, 0.7124], ["O", 0.4267, 0.6968, 0.5961], ["O", 0.8643, 0.7418, 0.9059], ["Hf", 0.4065, 0.8076, 0.6452], ["O", 0.1397, 0.1225, 0.969], ["O", 0.7779, 0.8811, 0.8488], ["O", 0.6407, 0.2355, 0.7457], ["O", 0.0723, 0.7503, 0.9365], ["O", 0.3208, 0.1903, 0.9164], ["O", 0.3856, 0.9746, 0.6674], ["O", 0.9264, 0.8691, 0.4865], ["O", 0.0236, 0.428, 0.5264], ["O", 0.2816, 0.8938, 0.6041], ["O", 0.9751, 0.0779, 0.6677], ["Al", 0.3829, 0.2128, 0.5801], ["Al", 0.0029, 0.6969, 0.8864], ["Hf", 0.1274, 0.1595, 0.9084], ["O", 0.6792, 0.6627, 0.493], ["Hf", 0.3974, 0.5982, 0.8807], ["Hf", 0.868, 0.3527, 0.9117], ["O", 0.4576, 0.3761, 0.7714], ["O", 0.6591, 0.7354, 0.578], ["O", 0.4487, 0.9522, 0.869], ["O", 0.2507, 0.9407, 0.7266], ["Al", 0.1682, 0.4728, 0.8799], ["O", 0.4101, 0.7666, 0.7541], ["Hf", 0.2866, 0.6088, 0.5713], ["O", 0.5457, 0.8612, 0.6794], ["O", 0.1449, 0.5948, 0.9937], ["O", 0.1174, 0.1436, 0.8382], ["Hf", 0.1793, 0.3723, 0.5444]]}, "structure_after_r2scan": {"lattice_angstrom": [[11.81, 0.0, 0.0], [0.0, 11.81, 0.0], [0.0, 0.0, 31.997]], "sites_fractional": [["In", 0.994, 0.9867, 0.4452], ["In", 0.2185, 0.2175, 0.4511], ["In", 0.9515, 0.4822, 0.4665], ["In", 0.2214, 0.6873, 0.4731], ["In", 0.486, 0.0201, 0.4708], ["In", 0.7331, 0.2295, 0.4632], ["In", 0.5587, 0.5411, 0.4618], ["In", 0.7477, 0.8223, 0.4781], ["P", 0.1101, 0.3813, 0.4187], ["P", 0.3766, 0.1256, 0.4126], ["P", 0.1374, 0.8507, 0.4164], ["P", 0.379, 0.6177, 0.423], ["P", 0.6283, 0.3753, 0.4159], ["P", 0.8624, 0.123, 0.4116], ["P", 0.615, 0.8918, 0.4206], ["P", 0.8603, 0.6365, 0.422], ["In", 0.997, 0.2513, 0.369], ["In", 0.2491, 0.9921, 0.3699], ["In", 0.9954, 0.7397, 0.3713], ["In", 0.2494, 0.4967, 0.3714], ["In", 0.5011, 0.2553, 0.3688], ["In", 0.7411, 0.9939, 0.3678], ["In", 0.4988, 0.7522, 0.3729], ["In", 0.7565, 0.5038, 0.3707], ["P", 0.125, 0.125, 0.323], ["P", 0.375, 0.375, 0.323], ["P", 0.125, 0.625, 0.323], ["P", 0.375, 0.875, 0.323], ["P", 0.625, 0.125, 0.323], ["P", 0.875, 0.375, 0.323], ["P", 0.625, 0.625, 0.323], ["P", 0.875, 0.875, 0.323], ["In", 0.0, 0.0, 0.2768], ["In", 0.25, 0.25, 0.2768], ["In", 0.0, 0.5, 0.2768], ["In", 0.25, 0.75, 0.2768], ["In", 0.5, 0.0, 0.2768], ["In", 0.75, 0.25, 0.2768], ["In", 0.5, 0.5, 0.2768], ["In", 0.75, 0.75, 0.2768], ["P", 0.125, 0.375, 0.2307], ["P", 0.375, 0.125, 0.2307], ["P", 0.125, 0.875, 0.2307], ["P", 0.375, 0.625, 0.2307], ["P", 0.625, 0.375, 0.2307], ["P", 0.875, 0.125, 0.2307], ["P", 0.625, 0.875, 0.2307], ["P", 0.875, 0.625, 0.2307], ["In", 0.0, 0.25, 0.1845], ["In", 0.25, 0.0, 0.1845], ["In", 0.0, 0.75, 0.1845], ["In", 0.25, 0.5, 0.1845], ["In", 0.5, 0.25, 0.1845], ["In", 0.75, 0.0, 0.1845], ["In", 0.5, 0.75, 0.1845], ["In", 0.75, 0.5, 0.1845], ["P", 0.125, 0.125, 0.1384], ["P", 0.375, 0.375, 0.1384], ["P", 0.125, 0.625, 0.1384], ["P", 0.375, 0.875, 0.1384], ["P", 0.625, 0.125, 0.1384], ["P", 0.875, 0.375, 0.1384], ["P", 0.625, 0.625, 0.1384], ["P", 0.875, 0.875, 0.1384], ["In", 0.0047, 0.9997, 0.0906], ["In", 0.2524, 0.2433, 0.092], ["In", 0.9989, 0.5034, 0.0901], ["In", 0.2469, 0.7535, 0.09], ["In", 0.4983, 0.0002, 0.0906], ["In", 0.7503, 0.252, 0.0916], ["In", 0.5039, 0.5, 0.0935], ["In", 0.7477, 0.7501, 0.0905], ["P", 0.1168, 0.36, 0.0485], ["P", 0.3766, 0.1258, 0.0426], ["P", 0.1362, 0.8887, 0.0405], ["P", 0.3838, 0.6274, 0.048], ["P", 0.6305, 0.3849, 0.0451], ["P", 0.8757, 0.1257, 0.0456], ["P", 0.6133, 0.8666, 0.0434], ["P", 0.8807, 0.6375, 0.0426], ["In", 0.9961, 0.2469, 0.9966], ["In", 0.2644, 0.0088, 0.9877], ["In", 0.9941, 0.7787, 0.9971], ["In", 0.2577, 0.4856, 0.0135], ["In", 0.4996, 0.2623, 0.0019], ["In", 0.7406, 0.0015, 0.0053], ["In", 0.4946, 0.7393, 0.9929], ["In", 0.7571, 0.5076, 0.9981], ["O", 0.3013, 0.7426, 0.5278], ["Al", 0.25, 0.7958, 0.7392], ["Hf", 0.553, 0.7431, 0.72], ["O", 0.4648, 0.9927, 0.768], ["O", 0.5442, 0.1442, 0.8808], ["O", 0.4108, 0.7032, 0.9362], ["Al", 0.48, 0.5838, 0.6247], ["O", 0.7291, 0.2535, 0.8924], ["O", 0.0489, 0.2334, 0.5603], ["O", 0.4709, 0.5289, 0.8255], ["O", 0.7241, 0.0329, 0.9094], ["O", 0.0884, 0.107, 0.4771], ["O", 0.1119, 0.3318, 0.7605], ["Al", 0.024, 0.8165, 0.5219], ["Hf", 0.0257, 0.7651, 0.7927], ["Hf", 0.3846, 0.8703, 0.8094], ["Al", 0.3003, 0.0484, 0.6277], ["Hf", 0.4474, 0.2715, 0.723], ["O", 0.0718, 0.6763, 0.5113], ["Hf", 0.0929, 0.9936, 0.6942], ["Al", 0.6473, 0.2114, 0.8455], ["O", 0.6666, 0.2676, 0.6624], ["O", 0.4122, 0.4, 0.8861], ["Hf", 0.1276, 0.9603, 0.847], ["O", 0.3503, 0.5121, 0.6168], ["O", 0.2936, 0.0884, 0.5719], ["Al", 0.5885, 0.8641, 0.5604], ["Hf", 0.0311, 0.1737, 0.6273], ["O", 0.26, 0.5094, 0.5233], ["Hf", 0.5532, 0.0372, 0.6469], ["O", 0.4727, 0.2941, 0.5582], ["O", 0.4896, 0.652, 0.6732], ["O", 0.3126, 0.0118, 0.4973], ["O", 0.002, 0.0098, 0.8925], ["Al", 0.3702, 0.0297, 0.7245], ["O", 0.2235, 0.0184, 0.8953], ["O", 0.0518, 0.5633, 0.9015], ["O", 0.9836, 0.7962, 0.5743], ["O", 0.7796, 0.4972, 0.7882], ["O", 0.0727, 0.7988, 0.8571], ["O", 0.5604, 0.8392, 0.8225], ["O", 0.9581, 0.907, 0.7258], ["O", 0.9908, 0.9317, 0.8057], ["Hf", 0.7942, 0.5862, 0.7326], ["O", 0.1705, 0.3437, 0.9058], ["Al", 0.3173, 0.3406, 0.9249], ["O", 0.0851, 0.3177, 0.6614], ["Al", 0.7196, 0.3214, 0.7094], ["O", 0.6605, 0.8705, 0.753], ["O", 0.8334, 0.3596, 0.4885], ["O", 0.5506, 0.5747, 0.9002], ["O", 0.6503, 0.0884, 0.8158], ["O", 0.3178, 0.1704, 0.7415], ["Hf", 0.7909, 0.8858, 0.7121], ["O", 0.7321, 0.7233, 0.6984], ["Al", 0.4256, 0.8386, 0.9112], ["Hf", 0.8635, 0.9265, 0.9071], ["Hf", 0.1826, 0.1963, 0.7844], ["O", 0.6228, 0.6442, 0.7686], ["Al", 0.639, 0.1632, 0.9279], ["O", 0.0662, 0.0298, 0.5905], ["O", 0.9687, 0.6326, 0.6409], ["O", 0.3683, 0.7618, 0.8619], ["O", 0.5038, 0.1101, 0.7056], ["Hf", 0.6874, 0.6777, 0.9136], ["O", 0.5848, 0.5094, 0.598], ["O", 0.4902, 0.8853, 0.5192], ["O", 0.8665, 0.3413, 0.7131], ["O", 0.2363, 0.2454, 0.5148], ["Hf", 0.7088, 0.7674, 0.8078], ["O", 0.706, 0.9293, 0.5354], ["Al", 0.7034, 0.0779, 0.541], ["O", 0.8473, 0.5738, 0.5614], ["Al", 0.1402, 0.6261, 0.9429], ["O", 0.2723, 0.749, 0.6841], ["Hf", 0.5896, 0.411, 0.8968], ["Hf", 0.3334, 0.9055, 0.5431], ["O", 0.3629, 0.355, 0.6823], ["O", 0.7153, 0.3294, 0.5716], ["O", 0.3882, 0.9135, 0.9578], ["O", 0.7339, 0.4836, 0.9229], ["O", 0.8492, 0.7397, 0.7693], ["Al", 0.1046, 0.8747, 0.5997], ["O", 0.5914, 0.8228, 0.9079], ["O", 0.7294, 0.6337, 0.8493], ["O", 0.631, 0.1227, 0.9797], ["O", 0.3256, 0.2522, 0.8262], ["O", 0.1525, 0.5184, 0.6852], ["Hf", 0.686, 0.6032, 0.5532], ["O", 0.2814, 0.0175, 0.8181], ["O", 0.0771, 0.8596, 0.6557], ["O", 0.8028, 0.0328, 0.7564], ["Al", 0.8479, 0.5425, 0.8336], ["O", 0.8775, 0.2419, 0.6102], ["O", 0.9592, 0.6422, 0.8318], ["O", 0.969, 0.231, 0.9276], ["O", 0.3554, 0.3738, 0.976], ["O", 0.4988, 0.9265, 0.6], ["Hf", 0.1453, 0.0937, 0.5359], ["Hf", 0.3581, 0.1118, 0.8663], ["Hf", 0.9991, 0.6219, 0.582], ["O", 0.2547, 0.5531, 0.9177], ["O", 0.6592, 0.6553, 0.9739], ["O", 0.1832, 0.0994, 0.656], ["O", 0.2541, 0.4923, 0.8391], ["O", 0.4252, 0.1471, 0.6267], ["O", 0.663, 0.4614, 0.7227], ["Hf", 0.1029, 0.6823, 0.6742], ["O", 0.8978, 0.4276, 0.8615], ["Hf", 0.5964, 0.474, 0.7858], ["O", 0.8791, 0.3868, 0.9758], ["Al", 0.3718, 0.4019, 0.825], ["Al", 0.9458, 0.0174, 0.7647], ["O", 0.6181, 0.3544, 0.8352], ["O", 0.8658, 0.9103, 0.9688], ["Hf", 0.6289, 0.0607, 0.7507], ["O", 0.251, 0.3039, 0.5961], ["Hf", 0.8843, 0.3015, 0.5465], ["O", 0.5648, 0.2993, 0.9414], ["Al", 0.5783, 0.3877, 0.5626], ["O", 0.0688, 0.095, 0.7529], ["O", 0.2123, 0.8179, 0.7967], ["O", 0.1422, 0.9079, 0.5348], ["Hf", 0.2365, 0.4099, 0.6469], ["Hf", 0.6158, 0.963, 0.8646], ["O", 0.1594, 0.7096, 0.6055], ["O", 0.6158, 0.1241, 0.4978], ["Al", 0.7292, 0.2346, 0.6156], ["O", 0.696, 0.009, 0.6866], ["O", 0.9533, 0.5567, 0.7231], ["O", 0.6667, 0.1036, 0.5967], ["O", 0.1356, 0.4993, 0.5928], ["O", 0.1087, 0.7304, 0.7368], ["O", 0.8249, 0.155, 0.5257], ["O", 0.5919, 0.4799, 0.5202], ["Hf", 0.0225, 0.3998, 0.7133], ["O", 0.4142, 0.7025, 0.5975], ["O", 0.8552, 0.7448, 0.9068], ["Hf", 0.3925, 0.8126, 0.646], ["O", 0.1333, 0.1258, 0.9702], ["O", 0.7675, 0.8837, 0.8499], ["O", 0.6326, 0.2416, 0.7464], ["O", 0.0635, 0.7531, 0.9369], ["O", 0.3146, 0.1936, 0.9174], ["O", 0.3751, 0.9803, 0.6692], ["O", 0.9188, 0.872, 0.4887], ["O", 0.0091, 0.4295, 0.5267], ["O", 0.2682, 0.9013, 0.607], ["O", 0.9645, 0.0843, 0.6712], ["Al", 0.3711, 0.2199, 0.5821], ["Al", 0.9936, 0.6996, 0.8869], ["Hf", 0.1199, 0.1635, 0.9094], ["O", 0.6683, 0.6696, 0.4946], ["Hf", 0.3893, 0.6016, 0.881], ["Hf", 0.8602, 0.3555, 0.9136], ["O", 0.4485, 0.3784, 0.7721], ["O", 0.6418, 0.7401, 0.5805], ["O", 0.4404, 0.9577, 0.8715], ["O", 0.2411, 0.9465, 0.7288], ["Al", 0.1609, 0.4764, 0.8811], ["O", 0.4012, 0.7738, 0.7543], ["Hf", 0.2727, 0.6173, 0.5724], ["O", 0.5355, 0.866, 0.6784], ["O", 0.1359, 0.6003, 0.9946], ["O", 0.1136, 0.1491, 0.8406], ["Hf", 0.1662, 0.3798, 0.5447]]}, "definitions": "The barrier for holes is the channel's valence edge less the insulator's, and that for electrons is the insulator's conduction edge less the channel's. By our own rule, the glass's valence edge passes over one filled level for every 20 anions, which in oxides usually puts it 0.2 to 0.7 eV under the highest, and with nitrogen can put it further. Its conduction edge passes over up to as many empty levels that are spread over fewer than ten atoms.", "run_times": ["r²SCAN and HSE06 on the channel's crystal in our DFT code (8 atoms): 28 s on 16 vCPUs (AMD EPYC).", "melt, quench and vibrations of the glass with PET-MAD, 6 runs (112 atoms): 1,629 to 2,533 s each on 4 vCPUs (AMD EPYC).", "r²SCAN relaxation of the glass in our DFT code, 6 runs (112 atoms): 223 to 724 s each on 16 vCPUs (AMD EPYC, Intel Xeon).", "levels of the glass in our DFT code, once with HSE06 and twice with dielectric-dependent PBE0, 6 runs (112 atoms): 414 to 774 s each on 16 vCPUs (AMD EPYC, Intel Xeon).", "melt and quench of the insulator on the channel with PET-MAD, 10 runs (254 atoms): 1,169 to 1,698 s each on 16 vCPUs (AMD EPYC).", "r²SCAN relaxation of the stack in our DFT code, 10 runs (254 atoms): 246 to 497 s each on 16 vCPUs (AMD EPYC, Intel Xeon)."]}